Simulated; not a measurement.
{"formula": "AgGaAl", "space_group": "C2/m", "property": "relaxed structure and formation energy", "method": {"name": "r²SCAN", "program": "dft", "known_error": "On alloys and other crystals with few anions or none in our tests, it missed measured formation enthalpies by 0.05 eV per atom and volumes by 1.5% on average. Its competing phases and elements may have used any of our builds. Put on one zero, their energies agreed within 0.13 meV per atom in nine of ten, but about one magnetic run in fifty ended in another state."}, "notes": ["A learned potential took the relaxation's first steps, and DFT finished it. No distortion of lower symmetry was looked for, except any that an order of spins or orbitals brings, so the crystal may be unstable against one.", "The hull is built from a list of measured and predicted phases of these elements, in the same method. Most of those were relaxed by a learned potential and then loosely by DFT, which in a few left the potential's cell as it was.", "In our tests the cohesive energies of 22 transition metals missed by 0.4 eV per atom on average, and a compound carries its elements' errors in proportion.", "The states at the Fermi level are averaged over about 0.1 eV.", "The formation energy is relative to fcc Ag, α-Ga and fcc Al.", "Our list of phases has no other structure of this formula, so none was compared."], "values": {"formation_energy_eV_per_atom": 0.036, "energy_above_hull_meV_per_atom": 64, "cohesive_energy_eV_per_atom": 3.06, "band_gap_eV": 0.0, "states_at_fermi_level_per_eV_per_atom": 0.27, "unenhanced_sommerfeld_coefficient_mJ_per_K2_per_mol_of_atoms": 0.64, "density_g_per_cm3": 6.54, "volume_Å3_per_atom": 17.31, "magnetic_order": "none", "dimensions_of_bonding": 3, "is_polar": false, "nearest_neighbours_Å": {"Ga–Al": 2.69, "Ag–Ga": 2.7}, "neighbours": {"Ag": "2 Ga at 2.70 and 2.91 Å, 5 Al (2 at 2.75, 1 at 2.83 and 2 at 2.90 Å) and 4 Ag (2 at 2.93 and 2 at 2.96 Å)", "Ga": "3 Al (2 at 2.69 and 1 at 2.76 Å), 2 Ag at 2.70 and 2.91 Å and 5 Ga (1 at 2.71, 2 at 2.96 and 2 at 2.98 Å)", "Al": "3 Ga (2 at 2.69 and 1 at 2.76 Å), 5 Ag (2 at 2.75, 1 at 2.83 and 2 at 2.90 Å) and 3 Al (1 at 2.83 and 2 at 2.96 Å)"}, "lowest_mixture_of_other_formulas": [{"formula": "AgAl", "space_group": "Pmmn", "share_of_atoms": 0.667, "formation_energy_eV_per_atom": -0.043, "structure_is_from": "Alexandria"}, {"formula": "Ga", "share_of_atoms": 0.333}], "energy_above_that_mixture_meV_per_atom": 64}, "structure": {"cell": {"a": 10.589, "b": 2.956, "c": 7.254, "beta": 113.8}, "sites": [["Ag", "4i", 0.1276, 0, 0.3673], ["Ga", "4i", 0.1267, 0, 0.9949], ["Al", "4i", 0.3801, 0, 0.3185]], "relaxed_in": "r²SCAN", "before_relaxation": {"source": "a calculated one from the Alexandria database", "space_group": "C2/m", "cell": {"a": 10.956, "b": 2.967, "c": 7.27, "beta": 114.26}, "sites": [["Ag", "4i", 0.1279, 0, 0.3681], ["Ga", "4i", 0.1246, 0, 0.9951], ["Al", "4i", 0.3797, 0, 0.3199]]}}, "notes_on_the_results": {"notes": ["No lower state came from starting with parallel spins."]}, "run_times": {"relaxation_and_ground_state": ["The learned potential PET-MAD, first guess at the structure, which DFT may not use (6 atoms): 11 s on 4 vCPUs (AMD EPYC).", "r²SCAN single point, 5 runs (6 atoms): from 8 s to 32 s (both of those: 300 k-points, spin-polarised, light settings) on 4 vCPUs, summing to 85 s.", "r²SCAN relaxation, 2 runs (6 atoms): 12 s (400 k-points, 8 steps) and 14 s (882 k-points, 6 steps) on 16 vCPUs (Intel Xeon).", "r²SCAN single point with band energies (6 atoms, 432 k-points, bands at 571 k-points): 14 s on 16 vCPUs (Intel Xeon).", "Together these used 17 vCPU-minutes."]}}